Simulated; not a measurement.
{"formula": "CrF3", "space_group": "R-3c", "property": "relaxed structure and ground state", "method": {"name": "AM05", "program": "VASP 6.6.1", "in_general": "The crystal is relaxed with density functional theory in VASP, a plane-wave PAW code, using AM05, a GGA functional, with spin. DFT starts from a learned potential's guess (PET-MAD or PET-OMat) where that lies near the starting structure, and from the starting structure too where the guess goes far. A few collinear magnetic orders are tried wherever a moment survives, and the relaxation keeps the starting symmetry unless such an order lowers it. All this is at 0 K, for perfectly ordered crystals, without zero-point energy, spin–orbit coupling, a Hubbard U or long-range dispersion forces. VASP gives the energies, forces and stresses, and our own optimiser moves the atoms and the cell, with the stress corrected for the finite cutoff."}, "values": {"volume_Å3_per_atom": 12.26, "density_g_per_cm3": 3.69, "band_gap_eV": 1.44, "least_direct_gap_eV": 1.47, "magnetic_order": "antiferromagnetic", "net_spin_moment_μB_per_formula_unit": 0.0, "largest_atomic_spin_moment_μB": 2.3}, "structure": {"cell": {"a": 5.084, "c": 13.14}, "sites": [["Cr", "6b", 0, 0, 0], ["F", "18e", 0.3983, 0, 0.25]], "relaxed_in": "AM05", "starting_structure": "a measured one from the Crystallography Open Database", "before_relaxation": {"space_group": "R-3c", "cell": {"a": 4.986, "c": 13.214}, "sites": [["Cr", "6b", 0, 0, 0], ["F", "18e", 0.3847, 0, 0.25]]}}, "measured": ["Measured at an unlisted temperature: a = 4.986 Å and c = 13.214 Å (Acta Crystallographica B, 2004; COD 2102652). The relaxed volume is 3.4% larger. In the measured cell, the relaxed fractional coordinates put every atom within 0.07 Å of its measured place."], "notes_on_the_results": {"notes": ["Relaxed CrF₃: space group R-3c, 8 atoms in the primitive cell, 12.26 Å³ per atom, 3.69 g/cm³", "Neighbours: Cr has 6 F at 1.90 Å [CrF₆ octahedron]. F has 2 Cr at 1.90 Å (148° apart). The shortest Cr–Cr distance is 3.66 Å.", "Elemental F couldn't be calculated in AM05, so there is no formation energy.", "Magnetism: antiferromagnetic, with no net moment. Spins are opposed in all of the Cr–Cr pairs at 3.66 Å and in none at 5.08 Å. The spins form alternating (001) layers, 2.2 Å apart. The pairs that F bridges at over 140° are Cr–F–Cr at 3.66 Å (148°), all opposed. The moments within atomic spheres, whose radii are about 0.4 of each atom's shortest bond and so grow with it, are Cr ±2.30 μB.", "This is the lowest state found from seven collinear starts. On the structure relaxed from parallel spins, rougher runs with fewer k-points give the states these energies in meV per Cr, by the share of Cr–Cr pairs that are opposed: this order (all at 3.63 Å and none at 5.01 Å), −3.1; 2/3 at 3.63 Å and 2/3 at 5.01 Å, −2.0; 1/3 at 3.63 Å and 2/3 at 5.01 Å, −1.0; parallel, 0. With each relaxed and with the full k-points, this state lies 10.1 meV per Cr below parallel spins. In the rougher runs, another order has nearly this one's energy, and a gap in AM05 that is about 0.5 eV narrower. The list leaves out further states, from +2.7 up.", "Band gap (AM05): 1.44 eV, indirect, from a point near k = (0.13, 0.33, 1.17) to Γ. The least direct gap is 1.47 eV, at the zone-boundary point k = (0, 0.5, 1). Here k is in the reciprocal axes of the conventional cell."]}, "run_times": {"this_calculation": ["The learned potential PET-OMat, first guess at the structure, which DFT may not use (8 atoms): 12 s on 4 vCPUs (Intel Xeon).", "VASP, AM05 single point, 8 runs (8 atoms): from 13 s (108 k-points, light settings) to 9.4 min (4×4×4 k-mesh, spin-polarised, light settings) on 16 vCPUs, summing to 13 min.", "VASP, AM05 single point, 4 runs (16 atoms, spin-polarised, light settings): from 44 s (54 k-points) to 7.6 min (49 k-points) on 32 vCPUs (Intel Xeon), summing to 11 min.", "The learned potential PET-OMat, finite-difference Hessian to precondition DFT's relaxation, 3 runs: from 13 s (8 atoms) to 14 s (16 atoms) on 4 vCPUs (AMD EPYC), summing to 40 s.", "VASP, AM05 relaxation, 2 runs (8 atoms, spin-polarised, 4 steps): 1.7 min (4×4×4 k-mesh) and 5.8 min (100 k-points) on 16 vCPUs.", "VASP, AM05 relaxation (16 atoms, 30 k-points, spin-polarised, 4 steps): 2.5 min on 32 vCPUs (Intel Xeon).", "VASP, AM05 single point with band energies, 2 runs (8 atoms, 6×6×6 k-mesh, spin-polarised): 72 s (bands at 56 k-points) and 1.7 min (bands at 148 k-points) on 16 vCPUs (AMD EPYC).", "Together these used 14 vCPU-hours."]}}